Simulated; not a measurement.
{"formula": "Ti2V2Co", "space_group": "I4/mmm", "property": "optical response and colour of a metal", "method": {"name": "r²SCAN", "program": "dft", "known_error": "In our tests on 21 metals, its reflectance near 633 nm missed the measured one by 4 percentage points in the median, but by 19 to 28 in copper, TiN and AuAl₂, and in an earlier test by 38 in VN."}, "notes": ["The spectrum is that of independent particles, without local fields or spin–orbit coupling. The free electrons' damping isn't calculated, but taken as 0.1 eV. The transitions between bands are smeared by 0.1 eV, and their lifetimes, which would smooth peaks and dips, are left out.", "A reflectance is a flat surface's at normal incidence, and the colour is that of its mirror reflection in daylight. They and ε are means over polarisations. The film is free-standing and has that mean ε, and the sunlight is AM1.5G. The sphere is far smaller than the wavelength, and a value for a range is a mean over photon energy. The dip is the lowest clear local minimum from 390 to 750 nm, and its place is only rough.", "These are the figures of the magnetic order that is given, and can change much with that order. The plasma energy and colour can be far off if the moments are false.", "The lowest plasmon is taken as the first energy at which ε₁ rises through zero with an ε₂ under 2, or under 5 if that zero is sharp. The strongest peak of energy loss can lie far higher. Over 8 eV ε₁ often grazes zero, so the plasmon can be many eV wide, and another zero could have counted. Its energy hasn't been tested against measurement.", "The remaining notes are on the crystal's structure and ground state.", "r²SCAN puts the magnetic metals Cr, Fe and Co too low in energy beside many of their compounds, so one that has been made can seem unstable, most of all where that element is among its competing phases.", "r²SCAN can give a metal moments that are too large, or that the real one lacks, and can choose the wrong order."], "caution": "The crystal's structure or ground state is in some doubt; see the notes after the results.", "values": {"unscreened_plasma_energy_of_free_electrons_eV": 4.05, "least_unscreened_plasma_energy_over_polarisations_eV": 2.08, "polarisation_of_plasmon_and_onset": "across c", "lowest_plasmon_eV": 16.48, "interband_onset_eV": null, "reflectance_percent": {"450 nm": 51, "550 nm": 57, "633 nm": 60, "650 nm": 60}, "permittivity_at_633_nm": {"ε1": -0.98, "ε2": 28}, "dip_in_reflectance": {"wavelength_nm": 410, "reflectance_percent": 51}, "interband_ε2": {"0.5 eV": 81, "0.75 eV": 49, "1 eV": 36, "1.25 eV": 32, "1.5 eV": 31, "2 eV": 27, "3 eV": 19, "5 eV": 8.9}, "plasmonic_quality_−ε1/ε2_at_633_nm": 0.03, "colour_CIELAB": {"L*": 80, "a*": 2, "b*": 5, "C*": 5}, "sunlight_absorbed_by_an_opaque_piece_percent": 40, "daylight_through_a_10_nm_film_percent": 19, "width_of_hyperbolic_range_eV": 0.0, "absorption_of_a_small_sphere_in_water_um2_per_um3": {"400 to 700 nm": 12, "700 to 1350 nm": 4.3}, "mean_interband_ε2_from_800_to_2500_nm": 42}, "structure": {"cell": {"a": 3.028, "c": 15.175}, "sites": [["Ti", "4e", 0, 0, 0.4024], ["V", "4e", 0, 0, 0.2071], ["Co", "2a", 0, 0, 0]], "relaxed_in": "r²SCAN", "starting_structure": "a calculated one from the Alexandria database"}, "ground_state": {"method": "r²SCAN", "program": "dft", "energy_above_hull_meV_per_atom": 18, "magnetic_order": "antiferromagnetic", "kind_of_order_is_decided_in_this_method": false}, "notes_on_the_results": {"notes": ["The free electrons' plasma energy is 4.05 eV (4.7 across c and 2.1 along c). The plasmon is given for light polarised across c, where the crystal conducts best. That polarisation's ε₁ first rises through zero at 1.23 eV, but with an ε₂ of 31 that is too damped to count as a plasmon. The lowest zero that is sharp, or has little loss, is the plasmon at 16.48 eV.", "Up to 8 eV, the mean ε₂ of the transitions between bands has a local peak of 25 at 3.8 eV. For light polarised across c, the ε₂ of the transitions between bands is already over 1 at 0.3 eV, the lowest energy that is looked at, so no onset is given. A clear window, in which it stays under 1 just above the plasmon, is looked for only where the plasmon lies under 5 eV.", "At 633 nm, by axis, ε is −3.1 + 30i across c and 3.3 + 25i along c. Depending on the polarisation, it reflects 62% across c and 55% along c, a contrast of 6 points by the unrounded values.", "The absorption of a small sphere of it in water has no strong, clear peak between 0.5 and 5 eV, but rises to 39 μm² per μm³ by 5 eV. The sphere's plasmon needs ε₁ near −3.5 and a small ε₂.", "From 1.80 eV to 2.43 eV, ε₁ is negative for one polarisation and positive for another, and that is the widest of several such stretches. But to count as hyperbolic it has to be larger in size than ε₂ in both, and no such range is 0.05 eV wide. Within that stretch it comes nearest at 2.01 eV, where ε is −4.0 + 28i across c and 3.5 + 25i along c.", "The remaining notes are on the crystal's structure and ground state.", "The magnetic order is undecided, since the lowest states are too close to rank with confidence."]}, "run_times": {"this_property": ["r²SCAN single point with independent-particle optics (10 atoms, 800 k-points, 94 empty bands, k·p interpolation between the k-points, spin-polarised): 19 min on 16 vCPUs (AMD EPYC)."]}}